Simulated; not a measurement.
{"formula": "LaZnBi2", "space_group": "I4/mmm", "property": "relaxed structure and formation energy", "method": {"name": "r²SCAN+rVV10", "program": "dft"}, "notes": ["A learned potential took the relaxation's first steps, and DFT finished it. No distortion of lower symmetry was looked for, except any that an order of spins or orbitals brings, so the crystal may be unstable against one.", "The hull is built from a list of measured and predicted phases of these elements, in the same method. Most of those were relaxed by a learned potential and then loosely by DFT, which in a few left the potential's cell as it was.", "Without spin–orbit coupling, which lowers free atoms of Tl, Pb, Bi and Po, the cohesive energy is too high.", "The states at the Fermi level are averaged over about 0.1 eV.", "A label such as Bi1 counts that element's sites, in the structure's order.", "The formation energy is relative to double hcp La, hcp Zn and rhombohedral Bi.", "Our list of phases has no other structure of this formula, so none was compared."], "caution": "Some of these results are doubtful; see the notes after them.", "values": {"formation_energy_eV_per_atom": -0.602, "energy_above_hull_meV_per_atom": 86, "cohesive_energy_eV_per_atom": 3.35, "band_gap_eV": 0.0, "states_at_fermi_level_per_eV_per_atom": 0.4, "unenhanced_sommerfeld_coefficient_mJ_per_K2_per_mol_of_atoms": 0.95, "density_g_per_cm3": 9.31, "volume_Å3_per_atom": 27.74, "magnetic_order": "none", "formation_energy_with_spin_orbit_eV_per_atom": -0.581, "band_gap_with_spin_orbit_eV": 0.0, "states_at_fermi_level_with_spin_orbit_per_eV_per_atom": 0.42, "dimensions_of_bonding": 3, "is_polar": false, "nearest_neighbours_Å": {"Zn–Bi": 2.86, "Bi–Bi": 3.34, "La–Bi": 3.4}, "neighbours": {"La": "8 Bi (4 at 3.40 and 4 at 3.46 Å) and 4 Zn at 3.45 Å [distorted cuboctahedron; 1 more Bi at 4.13 Å]", "Zn": "4 Bi at 2.86 Å, 4 Zn at 3.34 Å and 4 La at 3.45 Å", "Bi1": "4 Bi at 3.34 Å and 4 La at 3.40 Å", "Bi2": "4 Zn at 2.86 Å and 4 La at 3.46 Å [1 more La at 4.13 Å]"}, "lowest_mixture_of_other_formulas": [{"formula": "La2ZnBi4", "space_group": "P-4m2", "share_of_atoms": 0.84, "formation_energy_eV_per_atom": -0.777, "structure_is_from": "the Materials Project"}, {"formula": "LaZn13", "space_group": "Fm-3c", "share_of_atoms": 0.14, "formation_energy_eV_per_atom": -0.25, "structure_is_from": "the Materials Project"}, {"formula": "Bi", "share_of_atoms": 0.02}], "energy_above_that_mixture_meV_per_atom": 86}, "structure": {"cell": {"a": 4.729, "c": 19.843}, "sites": [["La", "4e", 0, 0, 0.1233], ["Zn", "4d", 0, 0.5, 0.25], ["Bi", "4c", 0, 0.5, 0], ["Bi", "4e", 0, 0, 0.3313]], "relaxed_in": "r²SCAN+rVV10", "before_relaxation": {"source": "a guess, made by putting other elements into a structure that a learned potential had relaxed, and scaling its cell", "space_group": "I4/mmm", "cell": {"a": 4.656, "c": 20.73}, "sites": [["La", "4e", 0, 0, 0.1267], ["Zn", "4d", 0, 0.5, 0.25], ["Bi", "4c", 0, 0.5, 0], ["Bi", "4e", 0, 0, 0.3336]]}}, "notes_on_the_results": {"notes": ["The values with spin–orbit coupling rest on a further run, with no atom moved. All the others leave it out. In our tests on four compounds of Pb, formation energies lay 0.12 eV per atom below measured enthalpies on average without the coupling, and 0.03 below with it. The coupling's change in the states at the Fermi level is only rough, above all near a band's edge, since its tetrahedra aren't corrected for the bands' curvature.", "In a separate calculation of its elastic constants at 0 K, a strain lowered the structure's energy, so it came out mechanically unstable. These values are for it undistorted.", "No lower state came from starting with parallel or opposed spins."], "on_the_method": {"known_error": "On compounds with a large volume per atom in our tests, it missed measured formation enthalpies by 0.06 eV per atom and volumes by 1.7% on average. Its competing phases and elements may have used any of our builds. Put on one zero, their energies agreed within 0.13 meV per atom in nine of ten, but about one magnetic run in fifty ended in another state."}}, "run_times": {"relaxation_and_ground_state": ["The learned potential PET-MAD, first guess at the structure, which DFT may not use (8 atoms): 14 s on 4 vCPUs (AMD EPYC).", "r²SCAN+rVV10 single point, 7 runs (8 atoms): from 12 s (144 k-points, light settings) to 28 s (144 k-points, spin-polarised, light settings) on 4 vCPUs (Intel Xeon), summing to 2.4 min.", "r²SCAN+rVV10 single point, 4 runs (16 atoms, 72 k-points, spin-polarised, light settings): 7 to 20 s each on 16 vCPUs (Intel Xeon), summing to 56 s.", "r²SCAN+rVV10 relaxation, 2 runs (8 atoms): 12 s (512 k-points, 3 steps) and 13 s (243 k-points, 6 steps) on 16 vCPUs (Intel Xeon).", "r²SCAN+rVV10 single point with band energies (8 atoms, 243 k-points, bands at 127 k-points): 17 s on 16 vCPUs (Intel Xeon).", "r²SCAN+rVV10 single point with density of states (8 atoms, 72 k-points, 576-point k-mesh for the density of states): 20 s on 4 vCPUs (Intel Xeon).", "r²SCAN+rVV10+SOC single point with density of states (8 atoms, 72 k-points, 576-point k-mesh for the density of states): 20 s on 16 vCPUs (Intel Xeon).", "Together these used 43 vCPU-minutes."]}}